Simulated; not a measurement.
{"formula": "Rb3Ba2PuO6", "space_group": "C2/m", "property": "band gap", "method": {"name": "HSE06, without phonons or spin–orbit coupling", "program": "dft", "known_error": "We have no test on such magnets, and in our tests on four magnetic dioxides of actinides HSE06 missed the measured gap by 0.3 eV on average."}, "notes": ["Whether the gap is direct is judged in the zone of the magnetic cell, which is twice as large as the crystal's primitive cell and folds its bands.", "Spin–orbit coupling, which is left out, splits a partly filled f shell, and may change this gap markedly.", "The remaining notes are on the crystal's structure and ground state.", "A partly filled 5f shell has several states in r²SCAN, and a calculation can end in one that is up to 0.1 eV per atom above the lowest, with another gap and another ranking of the magnetic orders.", "r²SCAN puts the filled 5f levels of plutonium too high and the empty ones too low, so the real gap may be much wider than r²SCAN's, as it was by 1.5 to 2 eV in our tests of three dioxides.", "r²SCAN can choose the wrong magnetic order, or give one to a crystal that really has none."], "caution": "The crystal's structure or ground state is in some doubt; see the notes after the results.", "values": {"band_gap_eV": 3.05, "gap_type": "indirect", "least_direct_gap_eV": 3.09, "band_gap_with_spin_orbit_eV": null}, "structure": {"cell": {"a": 6.597, "b": 11.427, "c": 6.823, "beta": 108.85}, "sites": [["Rb", "2a", 0, 0, 0], ["Rb", "4g", 0, 0.3368, 0], ["Ba", "4h", 0, 0.1668, 0.5], ["Pu", "2d", 0, 0.5, 0.5], ["O", "4i", 0.2864, 0, 0.686], ["O", "8j", 0.1996, 0.3626, 0.6862]], "relaxed_in": "r²SCAN", "starting_structure": "a calculated one from the Alexandria database"}, "ground_state": {"method": "r²SCAN", "program": "dft", "energy_above_hull_meV_per_atom": 0, "band_gap_eV": 1.34, "band_gap_with_spin_orbit_eV": 1.31, "magnetic_order": "antiferromagnetic"}, "notes_on_the_results": {"notes": ["HSE06 with spin–orbit coupling isn't set up here for magnets. The change that the coupling makes in r²SCAN would leave a gap of 3.02 eV, but what it does to this partly filled shell there needn't hold in HSE06.", "The remaining notes are on the crystal's structure and ground state.", "The ground state's moments on plutonium are the spins alone, without the orbital moments that spin–orbit coupling brings. The real moments on plutonium, and their order, may be quite different, or they may vanish."]}, "run_times": {"this_property": ["HSE06 single point with band energies, 2 runs (24 atoms, 18 k-points, bands at 6 k-points, spin-polarised): 53 to 65 min each on 16 vCPUs (AMD EPYC).", "PBEsol+U single point, 2 runs (24 atoms, 8 k-points, spin-polarised): 27 to 77 s each on 4 vCPUs (AMD EPYC).", "PBEsol+U single point (24 atoms, 8 k-points, spin-polarised): 43 s on 16 vCPUs (AMD EPYC).", "PBEsol+U search for the lowest filling of the orbitals (24 atoms, 8 k-points, spin-polarised, light settings): 6.5 min on 4 vCPUs (AMD EPYC).", "Together these used 32 vCPU-hours."]}}